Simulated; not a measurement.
{"formula": "ZrAuGe", "space_group": "Pnma", "property": "Mössbauer parameters", "of": {"nucleus": "197Au"}, "method": {"name": "r²SCAN", "program": "dft", "known_error": "Those of linear gold(I) were 11 to 38% too small, and those of square-planar gold(III) up to 1.9 mm/s off, most of all where the measured one is near zero."}, "notes": ["Spin–orbit coupling is left out, which can move the gradients at and beside Au. In our tests it moved some heavy elements' by next to nothing, and Bi's in Bi₂Se₃ by over half.", "The line was fitted to shifts from −1.47 to +2.45 mm/s, so one outside that range may be further off."], "structure": {"cell": {"a": 6.724, "b": 4.133, "c": 7.862}, "sites": [["Zr", "4c", 0.0167, 0.25, 0.1873], ["Au", "4c", 0.1702, 0.25, 0.5767], ["Ge", "4c", 0.2669, 0.25, 0.8917]], "relaxed_in": "r²SCAN", "starting_structure": "a calculated one from the Alexandria database"}, "values": {"sites": {"Au": {"isomer_shift_mm_per_s": null, "quadrupole_splitting_mm_per_s": 1.0, "Vzz_1e21_V_per_m2": 9.07, "asymmetry": 0.49, "Vzz_axis": "at 38° to its shortest bond (to Ge)"}}}, "ground_state": {"method": "r²SCAN", "program": "dft", "energy_above_hull_meV_per_atom": 38, "magnetic_order": "none"}, "notes_on_the_results": {"notes": ["The parameters are for atoms at rest. Velocities are for the γ ray of 77.3 keV. The splitting has the sign of eQVzz, for the ground level's tabulated quadrupole moment Q of +547 mb (Stone, IAEA, INDC(NDS)-0833, 2021).", "At Au the isomer shift comes out as +2.69 mm/s.", "By Löwdin's projections in the DFT code, Au's d orbitals hold 9.54 electrons, and dxy + dx²−y² − (dxz + dyz)/2 − dz² is −0.03, with z along the axis of Vzz. These counts move charge from anions to cations, so they compare only between sites with like neighbours, and to about 0.03 electron. A positive imbalance makes Vzz more positive, but uneven p orbitals, which aren't counted, often outweigh it.", "The isomer shift is against a source in Pt, from the density at the nucleus by a straight line that is fitted to the measured shifts of 12 sites. It misses those by nearly a fifth of their range, so the shift isn't given as a value."]}, "run_times": {"this_property": ["r²SCAN single point with electric field gradients (12 atoms, 840 k-points): 2.2 min on 4 vCPUs (Intel Xeon).", "r²SCAN single point with electric field gradients on a coarser k-mesh as a check (12 atoms, 420 k-points): 30 s on 4 vCPUs (Intel Xeon).", "r²SCAN single point (12 atoms, 420 k-points): 20 s on 16 vCPUs (Intel Xeon).", "Together these used 16 vCPU-minutes."]}}